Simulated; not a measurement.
{"material": "amorphous SiO₂/largely crystalline HfO₂ with an oxide layer of 50% Ra and 50% Zr", "family": "dipole layers between amorphous silica and largely crystalline hafnia", "design": {"dopant": "Zr", "codopant": "Ra", "share": 50}, "added_cations_1e14_per_cm2": {"Ra": 3.63, "Zr": 3.63}, "method": "Learned potentials made this structure. NEP89 quenched the two films, and PET-MAD relaxed them, and then, with every mass set to 25 u, melted the middle of the stack at 5000 K, held it at 3200 K for 4.5 ps, cooled it to 1400 K in 9 ps and then to 100 K, and relaxed it. r²SCAN at 500 eV (PAW, Γ point, dipole correction) then relaxed it for up to 12 steps, towards 0.12 eV/Å. Atoms tagged 0 stayed where the potentials put them, and those tagged 2 moved as one body. The undoped stacks' and crystalline oxides' values were calculated beforehand in the DFT code, with the same PAW files. A threshold shift is the vacuum step of a blank, which is the same stack with a layer of HfO₂, less this stack's.", "check_against_measurements": "This method missed its check: for six elements, differences between mean shifts were 0.32 V off, where 0.25 was allowed and predicting no change gives 0.44. That supports a large change's direction, and not its size. The other quantities are unchecked. No measured shift was compared for Ra. No measured shift was compared for Zr.", "limits": "There is no silicon channel, gate metal or fixed charge, and the layer was put at the interface by hand. The potentials have no explicit long-range electrostatics. PET-MAD's energies favour large dipoles more than r²SCAN's do, so it probably exaggerates differences between layers. The slab's free faces can set its gap. The melt's height is fixed by an assumed volume for each oxide, which the added thickness mostly repeats.", "note": "This is one small glass. Its step scatters from glass to glass by 0.6 to 1.2 V, depending on the layer, so only the mean of many is a prediction. A state's shares are as the DFT code divides it among the atoms, and another division would give other shares.", "zero_of_the_shifts": "The blank only adds HfO₂ to HfO₂, which should shift nothing, yet its vacuum step lies 0.26 ± 0.05 V from that of the stack with no layer, for an unknown cause. So the zero of these shifts is unsure by about that much, and those from the blank were mostly more negative than the measured ones.", "threshold_shift_of_all_cells_V": {"mean": -0.737, "standard_error": 0.071, "cells": 128, "mean_from_the_stack_with_no_layer": -0.472}, "r2SCAN": {"vacuum_step_hafnia_less_silica_eV": -1.644, "slab_gap_eV": 3.624, "highest_filled_state_shares": {"O": 0.93, "Si": 0.01, "Hf": 0.05, "Zr": 0.0, "Ra": 0.01}, "lowest_empty_state_shares": {"O": 0.44, "Si": 0.03, "Hf": 0.05, "Zr": 0.41, "Ra": 0.07}, "threshold_shift_V": -0.033, "largest_force_left_eV_per_angstrom": 0.116, "dopants": {"Ra": {"effective_coordination_number": 6.0, "oxygen_bond_angstrom": 2.759, "share_of_its_oxygens_on_Si": 0.17, "share_of_its_oxygens_on_Hf": 0.83}, "Zr": {"effective_coordination_number": 4.94, "oxygen_bond_angstrom": 2.062, "share_of_its_oxygens_on_Si": 0.35, "share_of_its_oxygens_on_Hf": 0.65}}, "Si_O_Si_bridges": 44, "oxygens_on_one_Si": 8, "O_O_bonds": 0}, "structure_from_the_learned_potentials": {"cell_angstrom": [10.5, 10.5, 30.0], "elements": "O O O O Si O O Si Si Si O O Si O O O O Si Si O O O O O Si Si O Si O O O O O Si Si Si O Si Si Si Si O O O O O O Si O O O O O O O O O O Si Si Si O O Si O O Si O O O Si O O O Hf O O Hf O O O Hf O O Hf O Hf Hf O O O O Hf Hf Hf O O O Hf Hf O O O O O O O Hf Hf Hf Hf O O Hf Hf O O O O Hf O O Hf Hf O Hf O Hf O O O Hf O O O O O O Hf O O O O O Zr O Ra O O O O O O O O Ra O Ra O Ra Zr Zr O Zr", "tags": "01001011111001110110111010011010100000000111001001101010000100000110111021211212122221222112111221122222221111111222111112112112121212122222121111111111111111111111", "positions_angstrom": [[6.782, 2.084, 7.64], [0.612, 8.379, 12.627], [2.41, 1.189, 8.437], [6.141, 0.869, 5.4], [2.172, 8.122, 13.072], [6.708, 7.78, 6.668], [7.847, 7.576, 11.103], [9.372, 1.214, 12.065], [10.122, 5.168, 9.911], [7.484, 7.073, 12.607], [4.656, 5.116, 12.536], [4.824, 8.987, 5.521], [7.979, 6.825, 7.086], [6.115, 10.256, 12.188], [4.687, 6.137, 10.148], [1.98, 7.198, 14.434], [10.348, 5.186, 8.322], [2.745, 0.336, 9.785], [8.699, 6.929, 9.914], [9.706, 1.882, 8.042], [2.35, 1.501, 10.843], [5.834, 7.298, 12.578], [10.294, 6.769, 10.336], [5.014, 4.557, 7.837], [5.325, 0.647, 11.176], [10.426, 5.354, 6.706], [1.465, 5.712, 6.254], [0.741, 3.447, 12.346], [2.025, 9.406, 9.542], [2.702, 5.34, 8.532], [0.313, 4.124, 10.908], [10.083, 3.88, 6.15], [9.295, 10.329, 12.946], [9.359, 0.531, 8.876], [7.016, 2.098, 6.027], [4.957, 0.007, 6.128], [5.346, 5.989, 5.578], [6.513, 0.741, 8.497], [1.21, 9.049, 8.16], [5.143, 7.518, 6.188], [9.977, 2.309, 6.496], [8.468, 5.281, 10.013], [0.3, 1.893, 12.377], [8.253, 4.849, 15.985], [9.336, 6.486, 6.211], [7.905, 10.429, 8.515], [4.618, 1.934, 11.995], [2.366, 6.455, 7.405], [0.948, 1.643, 6.161], [4.186, 10.349, 10.322], [6.21, 1.284, 9.974], [7.331, 5.355, 7.276], [10.416, 9.169, 15.074], [8.602, 1.874, 5.687], [3.838, 3.628, 10.118], [1.222, 7.476, 7.95], [6.362, 3.542, 5.627], [3.753, 7.246, 7.051], [2.174, 0.802, 6.841], [4.584, 6.513, 11.741], [5.979, 4.816, 6.556], [10.334, 9.829, 8.436], [5.356, 10.391, 7.726], [4.13, 4.898, 9.153], [1.809, 9.721, 6.813], [3.229, 7.418, 12.065], [3.324, 2.706, 11.355], [3.577, 0.885, 6.02], [9.34, 0.886, 10.476], [7.566, 5.548, 13.254], [9.848, 8.923, 13.533], [8.545, 7.534, 8.406], [7.625, 5.549, 22.774], [1.029, 4.596, 19.564], [2.374, 6.668, 23.07], [2.441, 6.938, 20.929], [8.488, 2.275, 15.739], [9.376, 1.416, 23.071], [0.418, 10.03, 19.491], [7.623, 8.075, 22.581], [5.818, 9.418, 20.79], [4.124, 4.084, 24.17], [4.115, 2.828, 22.587], [5.874, 8.041, 24.533], [2.373, 1.419, 23.072], [7.225, 1.93, 18.49], [5.876, 6.667, 23.065], [4.123, 9.334, 24.168], [2.376, 5.234, 24.6], [3.769, 4.423, 19.484], [0.918, 1.996, 18.74], [0.621, 8.074, 22.584], [7.437, 8.161, 20.419], [2.221, 0.473, 19.177], [4.271, 2.786, 20.511], [5.877, 5.233, 24.594], [0.622, 2.825, 22.589], [7.781, 9.748, 19.291], [6.0, 0.26, 19.157], [5.875, 1.417, 23.07], [9.375, 2.789, 24.542], [2.371, 8.041, 24.54], [5.874, 10.481, 24.597], [2.375, 10.483, 24.598], [4.123, 0.302, 22.778], [7.623, 2.825, 22.586], [3.753, 4.649, 14.929], [3.18, 6.325, 15.738], [7.714, 3.0, 20.396], [0.376, 2.942, 20.48], [4.176, 8.274, 20.464], [4.229, 6.898, 18.771], [8.285, 2.212, 12.783], [0.624, 9.33, 24.169], [7.625, 9.329, 24.167], [9.375, 10.48, 24.598], [5.248, 6.756, 15.648], [2.577, 9.525, 20.626], [5.84, 6.813, 20.898], [7.14, 3.462, 16.969], [9.362, 7.471, 20.68], [7.625, 0.3, 22.78], [2.357, 5.9, 19.119], [5.704, 5.382, 19.154], [9.373, 8.038, 24.536], [0.76, 8.382, 20.47], [5.943, 4.059, 20.663], [7.626, 4.083, 24.166], [5.934, 1.548, 20.86], [9.373, 5.232, 24.596], [9.271, 4.166, 20.574], [0.625, 4.082, 24.173], [2.368, 1.85, 20.889], [5.873, 2.792, 24.538], [4.403, 9.452, 18.732], [0.625, 0.298, 22.779], [0.626, 5.547, 22.78], [2.373, 2.792, 24.543], [9.376, 6.666, 23.067], [4.116, 8.077, 22.584], [9.29, 1.649, 20.892], [4.123, 5.551, 22.779], [7.55, 4.472, 18.712], [1.984, 0.223, 17.015], [8.596, 3.713, 14.264], [1.093, 7.472, 18.74], [6.547, 0.574, 14.368], [6.252, 9.899, 17.021], [6.368, 3.405, 14.819], [2.111, 5.46, 17.115], [2.69, 9.522, 13.798], [2.37, 3.488, 12.433], [5.377, 4.319, 17.37], [3.336, 8.258, 16.518], [10.485, 4.112, 13.626], [9.414, 0.367, 17.559], [6.81, 7.229, 18.529], [9.513, 6.006, 18.049], [8.496, 7.969, 13.563], [2.888, 2.944, 16.704], [1.925, 9.329, 15.634], [5.336, 8.204, 17.3], [4.118, 1.54, 18.894], [5.62, 5.161, 14.276]]}, "structure_after_r2SCAN": {"cell_angstrom": [10.5, 10.5, 30.0], "elements": "O O O O Si O O Si Si Si O O Si O O O O Si Si O O O O O Si Si O Si O O O O O Si Si Si O Si Si Si Si O O O O O O Si O O O O O O O O O O Si Si Si O O Si O O Si O O O Si O O O Hf O O Hf O O O Hf O O Hf O Hf Hf O O O O Hf Hf Hf O O O Hf Hf O O O O O O O Hf Hf Hf Hf O O Hf Hf O O O O Hf O O Hf Hf O Hf O Hf O O O Hf O O O O O O Hf O O O O O Zr O Ra O O O O O O O O Ra O Ra O Ra Zr Zr O Zr", "tags": "01001011111001110110111010011010100000000111001001101010000100000110111021211212122221222112111221122222221111111222111112112112121212122222121111111111111111111111", "positions_angstrom": [[6.782, 2.084, 7.64], [0.398, 8.417, 12.442], [2.41, 1.189, 8.437], [6.141, 0.869, 5.4], [1.978, 8.146, 12.833], [6.708, 7.78, 6.668], [7.84, 7.65, 11.028], [9.362, 1.286, 12.023], [10.1, 5.149, 9.894], [7.332, 7.189, 12.499], [4.585, 5.22, 12.429], [4.824, 8.987, 5.521], [7.979, 6.825, 7.086], [6.149, 10.248, 12.109], [4.674, 6.181, 10.054], [1.798, 7.211, 14.188], [10.348, 5.186, 8.322], [2.736, 0.338, 9.786], [8.702, 6.929, 9.906], [9.706, 1.882, 8.042], [2.321, 1.498, 10.839], [5.71, 7.463, 12.372], [10.292, 6.74, 10.333], [5.014, 4.557, 7.837], [5.318, 0.653, 11.154], [10.426, 5.354, 6.706], [1.465, 5.712, 6.254], [0.732, 3.476, 12.279], [2.017, 9.408, 9.543], [2.702, 5.34, 8.532], [0.315, 4.047, 10.797], [10.083, 3.88, 6.15], [9.189, 10.423, 12.914], [9.359, 0.531, 8.876], [7.016, 2.098, 6.027], [4.957, 0.007, 6.128], [5.346, 5.989, 5.578], [6.513, 0.741, 8.497], [1.21, 9.049, 8.16], [5.143, 7.518, 6.188], [9.977, 2.309, 6.496], [8.451, 5.284, 10.005], [0.296, 1.92, 12.433], [8.074, 4.979, 15.71], [9.336, 6.486, 6.211], [7.905, 10.429, 8.515], [4.595, 1.924, 11.984], [2.366, 6.455, 7.405], [0.948, 1.643, 6.161], [4.172, 10.354, 10.315], [6.181, 1.314, 9.951], [7.331, 5.355, 7.276], [10.292, 9.168, 14.945], [8.602, 1.874, 5.687], [3.852, 3.617, 10.099], [1.222, 7.476, 7.95], [6.362, 3.542, 5.627], [3.753, 7.246, 7.051], [2.174, 0.802, 6.841], [4.492, 6.605, 11.627], [5.979, 4.816, 6.556], [10.334, 9.829, 8.436], [5.356, 10.391, 7.726], [4.13, 4.898, 9.153], [1.809, 9.721, 6.813], [3.071, 7.441, 11.863], [3.314, 2.702, 11.329], [3.577, 0.885, 6.02], [9.396, 0.904, 10.456], [7.418, 5.653, 13.09], [9.698, 8.97, 13.42], [8.545, 7.534, 8.406], [7.558, 5.533, 22.429], [1.013, 4.618, 19.406], [2.307, 6.652, 22.726], [2.38, 6.929, 20.6], [8.56, 2.45, 15.52], [9.309, 1.401, 22.727], [0.374, 10.017, 19.124], [7.556, 8.06, 22.237], [5.736, 9.401, 20.452], [4.057, 4.069, 23.826], [4.048, 2.812, 22.242], [5.807, 8.025, 24.188], [2.306, 1.404, 22.727], [7.124, 1.935, 18.167], [5.809, 6.651, 22.72], [4.056, 9.318, 23.823], [2.31, 5.218, 24.255], [3.721, 4.408, 19.132], [0.876, 2.018, 18.411], [0.554, 8.059, 22.239], [7.372, 8.167, 20.06], [2.166, 0.452, 18.864], [4.207, 2.777, 20.168], [5.81, 5.217, 24.249], [0.555, 2.81, 22.244], [7.723, 9.773, 18.992], [5.923, 0.241, 18.829], [5.808, 1.402, 22.725], [9.308, 2.774, 24.197], [2.304, 8.026, 24.195], [5.807, 10.466, 24.252], [2.308, 10.468, 24.253], [4.056, 0.287, 22.433], [7.556, 2.809, 22.241], [3.645, 4.651, 14.719], [3.016, 6.324, 15.461], [7.636, 2.988, 20.054], [0.32, 2.912, 20.142], [4.086, 8.27, 20.136], [4.152, 6.9, 18.446], [8.26, 2.333, 12.588], [0.557, 9.314, 23.824], [7.558, 9.314, 23.822], [9.308, 10.464, 24.254], [5.113, 6.79, 15.388], [2.497, 9.52, 20.334], [5.763, 6.8, 20.569], [7.077, 3.502, 16.684], [9.293, 7.471, 20.326], [7.558, 0.284, 22.435], [2.295, 5.877, 18.796], [5.638, 5.384, 18.844], [9.306, 8.023, 24.192], [0.693, 8.379, 20.119], [5.868, 4.043, 20.348], [7.559, 4.068, 23.822], [5.86, 1.534, 20.541], [9.306, 5.217, 24.251], [9.206, 4.138, 20.173], [0.558, 4.066, 23.828], [2.311, 1.826, 20.561], [5.806, 2.777, 24.193], [4.276, 9.46, 18.426], [0.558, 0.283, 22.434], [0.559, 5.532, 22.435], [2.306, 2.776, 24.199], [9.309, 6.65, 22.722], [4.049, 8.062, 22.239], [9.213, 1.635, 20.554], [4.056, 5.535, 22.434], [7.454, 4.486, 18.417], [1.977, 0.252, 16.723], [8.538, 3.852, 14.035], [1.049, 7.468, 18.415], [6.619, 0.629, 14.279], [6.137, 9.908, 16.75], [6.301, 3.35, 14.614], [1.966, 5.424, 16.821], [2.494, 9.551, 13.534], [2.354, 3.52, 12.368], [5.311, 4.393, 17.015], [3.208, 8.244, 16.25], [10.44, 4.262, 13.454], [9.346, 0.443, 17.264], [6.728, 7.251, 18.213], [9.468, 5.978, 17.776], [8.308, 8.082, 13.498], [2.875, 2.9, 16.445], [1.813, 9.347, 15.397], [5.225, 8.186, 16.998], [4.074, 1.541, 18.566], [5.522, 5.122, 14.186]]}, "run_times": ["melt and quench of 2 cells with the learned potential PET-MAD, 64 runs (164 atoms): 1,951 to 5,797 s each on 4 vCPUs (AMD EPYC, Intel Xeon).", "r²SCAN relaxation, 128 runs (164 atoms): 260 to 1,866 s each on 16 vCPUs (AMD EPYC, Intel Xeon).", "HSE06 single point, 4 runs (164 atoms): 632 to 1,075 s each on 16 vCPUs (AMD EPYC, Intel Xeon)."]}